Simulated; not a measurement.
{"formula": "CaMo2O4", "space_group": "Pnma", "property": "electric field gradients and quadrupole couplings", "method": {"name": "r²SCAN+U (U = 2.7 eV on Mo)", "program": "dft", "known_error": "In our tests on 74 crystals, none a known magnet or with a U, 83 quadrupole couplings lay typically 10% from the measured ones, but small ones can be far off, and in four salts with nearly degenerate d orbitals Fe's Mössbauer splittings were mostly 1.6 to 3 times too large."}, "notes": ["The gradients are for atoms at rest. Vzz is the tensor's principal value of largest size. A coupling is the size of eQVzz/h, for the isotope's tabulated quadrupole moment Q (Stone, IAEA, INDC(NDS)-0833, 2021). A site's number counts its element's sites in the structure's order.", "The gradients are those of the magnetic state, whose order, uneven filling of the orbitals or slight distortion can give a site a gradient or an asymmetry that the structure's symmetry forbids. Where it makes a site's atoms differ, the largest is given. An NQR line leaves out the hyperfine field of that order, which would split it.", "The remaining notes are on the crystal's structure and ground state.", "The gap in r²SCAN+U may be too narrow, but a U on Mo or W can also open a gap in a crystal that is really a metal.", "r²SCAN+U can choose the wrong magnetic order, or give one to a crystal that really has none."], "caution": "Some of these results are doubtful; see the notes after them.", "structure": {"cell": {"a": 9.511, "b": 3.102, "c": 11.322}, "sites": [["Ca", "4c", 0.2396, 0.25, 0.1564], ["Mo", "4c", 0.0604, 0.25, 0.3844], ["Mo", "4c", 0.0876, 0.25, 0.8985], ["O", "4c", 0.0897, 0.25, 0.5742], ["O", "4c", 0.297, 0.25, 0.8229], ["O", "4c", 0.3792, 0.25, 0.5305], ["O", "4c", 0.4722, 0.25, 0.2839]], "relaxed_in": "r²SCAN+U (U = 2.7 eV on Mo)", "starting_structure": "a calculated one from the Materials Project"}, "values": {"sites": {"Ca": {"Vzz_1e21_V_per_m2": -0.51, "asymmetry": 0.71, "isotope": "43Ca", "quadrupole_coupling_size_MHz": 0.505, "highest_NQR_line_MHz": 0.102}, "Mo1": {"Vzz_1e21_V_per_m2": -4.04, "asymmetry": 0.18, "isotope": "95Mo", "quadrupole_coupling_size_MHz": 2.15, "highest_NQR_line_MHz": 0.64}, "Mo2": {"Vzz_1e21_V_per_m2": -1.42, "asymmetry": 0.76, "isotope": "95Mo", "quadrupole_coupling_size_MHz": 0.758, "highest_NQR_line_MHz": 0.209}, "O1": {"Vzz_1e21_V_per_m2": -1.55, "asymmetry": 0.8, "Vzz_axis": "at 66° to its shortest bond (to Mo)", "isotope": "17O", "quadrupole_coupling_size_MHz": 0.96, "highest_NQR_line_MHz": 0.263}, "O2": {"Vzz_1e21_V_per_m2": -2.62, "asymmetry": 0.54, "Vzz_axis": "at 55° to its shortest bond (to Mo)", "isotope": "17O", "quadrupole_coupling_size_MHz": 1.62, "highest_NQR_line_MHz": 0.463}, "O3": {"Vzz_1e21_V_per_m2": -2.04, "asymmetry": 0.4, "Vzz_axis": "at 42° to its shortest bond (to Mo)", "isotope": "17O", "quadrupole_coupling_size_MHz": 1.26, "highest_NQR_line_MHz": 0.367}, "O4": {"Vzz_1e21_V_per_m2": -4.13, "asymmetry": 0.8, "Vzz_axis": "at 85° to its shortest bond (to Mo)", "isotope": "17O", "quadrupole_coupling_size_MHz": 2.56, "highest_NQR_line_MHz": 0.698}}}, "ground_state": {"method": "r²SCAN+U", "program": "dft", "energy_above_hull_meV_per_atom": 0, "magnetic_order": "antiferromagnetic"}, "notes_on_the_results": {"notes": ["By Löwdin's projections, O2's p orbital along the axis of Vzz holds 1.73 electrons, and the two across it 1.66 each on average; O3's p orbital along the axis of Vzz holds 1.70 electrons, and the two across it 1.67 each on average; O4's p orbital along the axis of Vzz holds 1.76 electrons, and the two across it 1.64 each on average. These counts move charge from anions to cations, so they compare only between sites with like neighbours, and to about 0.03 electron. In our tests an imbalance of under 0.2 electron followed the gradient poorly.", "Where the asymmetry is near 1, Vzz's sign and axis say little.", "The remaining notes are on the crystal's structure and ground state.", "The lowest calculated mixture of competing phases rests on the fitted energy of Mo, with which that metal's compounds are usually off by 0.1 eV for each of its atoms, and seldom by over 0.3. Alloys and other metal-rich compounds of Mo are left out in r²SCAN+U, and one of them might lower the mixture.", "In its magnetic order, a distortion shifts atoms by up to 0.03 Å, which is averaged out in the structure that is given.", "A U works against bonds between atoms of Mo or W, and favours moments in their place: in our tests with r²SCAN, it removed the pairs of MoO₂'s measured structure, and took the real La₂Mo₂O₇ from 9 to 67 meV per atom above the hull. Here such atoms have moments and lie near enough to bond, so those moments, the structure and any gap may be false, and the crystal may seem more stable than it is."]}, "run_times": {"this_property": ["r²SCAN+U single point with electric field gradients (56 atoms, 60 k-points, spin-polarised): 70 s on 16 vCPUs (AMD EPYC).", "r²SCAN+U single point (56 atoms, 60 k-points, spin-polarised): 2.1 min on 16 vCPUs (AMD EPYC).", "Together these used 53 vCPU-minutes."]}}